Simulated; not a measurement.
{"fragment": "RuO(EtCp)", "formula": "RuC7H9O", "abbreviations": {"EtCp": "ethylcyclopentadienyl, C7H9"}, "face": "Ru(10-11)", "about": "Part of a network of reactions for the thermal atomic layer deposition of Ru on itself. The slab was cut from the crystal at rev-vdW-DF2's lattice (a = 2.711, c = 4.276 Å), and is 6.5 Å thick, with its lowest 50% of atoms held. In rev-vdW-DF2 its surface energy is 10% above that of the lowest face that was tried, (0001). In rev-vdW-DF2's tests of this slab with Cl, CO and an adatom, a finer k-mesh than the energies' moved an energy of adsorption by up to 0.02 eV (1.0%), a wider cell (where the site was the same) by 0.008 eV (0.4%), and more held layers by 0.09 eV (4.8%), where the percentages are of those energies' mean size.", "method": "Plane-wave PAW DFT. rev-vdW-DF2 made the structures and vibrations, from starts that learned potentials proposed, and r²SCAN+rVV10, optB88-vdW and RPBE are single points on those structures. optB88-vdW is close kin to rev-vdW-DF2, so their agreement shows little, and RPBE has no dispersion, so it binds large fragments too weakly. A star marks what is adsorbed. Each fragment is alone in its cell on a clean face, where a film that grows is crowded and rough. Energies are electronic, with no zero-point energy unless they say so. The slab is Ru56, with its lowest 28 atoms held, in a cell of 0.93 nm² by 25 Å, with a dipole correction. Its k-mesh is 2×2 shifted for structures and 3×3 for energies, which are extrapolated from a Gaussian smearing of 0.2 eV. Each energy had a search for lower electronic states. rev-vdW-DF2's also tested for a magnet, and the other methods have spin only where it found one. Free molecules and solids were relaxed in rev-vdW-DF2 too, in cells and meshes of their own, and each method has one cutoff for them and the slab. Atoms count as bonded within 1.22 times the sum of their covalent radii plus 0.1 Å, and hollows of different stacking aren't told apart. Wavenumbers are with the slab held still, so by the reduced mass the stretch of a bond to one of its atoms is too low, by up to about half where that atom is much the lighter.", "search": "The learned potential PET-MAD relaxed 112 starts, which were made by docking it at random sites. It then tried 96 changes to the lowest. Another learned potential relaxed 144 more starts. DFT relaxed 5 of the proposed structures.", "known_errors": ["Against 9 binding energies of H, O and small molecules on Ru, Rh and Ir, derived from measurements, the mean absolute error was 0.33 eV (29% of the mean size) in rev-vdW-DF2, 0.49 (43%) in r²SCAN+rVV10, 0.33 (29%) in optB88-vdW and 0.29 (25%) in RPBE. In rev-vdW-DF2, all of them were too strong. RPBE's error is mostly that of NH₃ and two alkanes, which it binds too weakly or not at all. In rev-vdW-DF2, 7 differences between them of over 0.2 eV (0.61 on average) were 25% off, and 100% had the right sign. So rev-vdW-DF2 missed our pass mark (0.2 eV and 25%, with differences under 50% off and 85% right in sign). Trends between faces are barely tested. No measured case had a halogen, a precursor or a large ligand, or was on Mo or a compound.", "In all 26 whole reactions that were checked against tabulated enthalpies (of metal halides, carbonyls and RuO₄), all four methods put the way from the gaseous precursor to the film too far uphill, by a mean 1.6 to 1.9 eV a molecule (47% to 57% of the mean size). Their spread doesn't show this error, and how it's shared among the steps is unknown.", "A random 75 early fragments were searched again, about three times as hard and from another seed. In rev-vdW-DF2 that found a state over 0.1 eV lower (3% of a mean formation energy) in 6 of them, by at most 0.8 eV. The larger ones among them had had about 50 to 65 starts on PET-MAD, where later ones have 112."], "first_starts_that_became_something_else_on_PET-MAD": {"Ru(EtCp)* + O*": 1, "RuO(cyclo[C(CH2CH3)CHCCCH])* + 2 H*": 1, "RuO(cyclo[C(CH2CH3)CHCCHCH])* + H*": 1}, "formation_energy_eV": {"reaction": "Ru(solid) + 7 CH4(g) + H2O(g) → RuO(EtCp)* + 10.5 H2(g)", "rev-vdW-DF2": 5.0, "r²SCAN+rVV10": 5.58, "optB88-vdW": 4.89, "RPBE": 7.4, "range": "2.51 eV, 44% of their mean size (0.69 eV without RPBE)", "signs": "agree"}, "in_rev-vdW-DF2": {"bonded": "Ru to 4 Ru; O to 3 Ru", "bonds_to_the_slab_Å": {"Ru1–Ru(s)": [2.61, 2.61, 2.66, 2.67], "O18–Ru(s)": [2.04, 2.04, 2.37]}, "own_bonds_Å": {"C2–C6": 1.53, "Ru1–C9": 2.28, "C6–C9": 1.5, "Ru1–C10": 2.23, "C9–C10": 1.43, "Ru1–C12": 2.23, "C10–C12": 1.44, "Ru1–C14": 2.24, "C12–C14": 1.43, "Ru1–C16": 2.25, "C9–C16": 1.44, "C14–C16": 1.44, "Ru1–O18": 2.06}, "bader_charge_e": -0.52, "bader_charges_e": {"Ru1": 0.47, "C2": 0.02, "C6": 0.06, "C9": -0.06, "C10": -0.1, "C12": -0.1, "C14": -0.09, "C16": -0.12, "O18": -0.89}, "work_function_eV": {"clean": 5.2, "with_it": 4.1}, "d_band_centre_of_the_bonded_atoms_when_clean_eV": -1.38, "largest_move_of_a_slab_atom_Å": 0.11, "wavenumbers_cm-1": "40 53 66 84 111 121 145 166 222 253 307 322 327 335 361 416 490 558 569 617 755 788 808 818 849 872 892 973 1002 1029 1043 1046 1053 1185 1213 1244 1296 1340 1351 1364 1376 1406 1432 1441 1459 2883 2893 2916 2976 3013 3078 3133 3138 3151", "poses_and_their_eV_above_it_on_the_structures_mesh": [["Ru to 4 Ru; O to 3 Ru", 0.0], ["Ru to 4 Ru; O to 2 Ru", 0.03], ["Ru to 4 Ru; O to 3 Ru", 0.23]], "structure_Å": "Ru1 0.00 0.00 1.72; C2 -0.35 3.48 3.55; H3 -0.95 3.25 2.64; H4 -0.97 3.23 4.43; H5 -0.17 4.56 3.56; C6 0.97 2.71 3.53; H7 1.55 2.96 4.44; H8 1.58 3.05 2.68; C9 0.83 1.22 3.46; C10 -0.26 0.41 3.90; H11 -1.22 0.79 4.25; C12 0.08 -0.97 3.72; H13 -0.56 -1.82 3.95; C14 1.38 -1.03 3.15; H15 1.93 -1.93 2.90; C16 1.84 0.32 2.97; H17 2.82 0.62 2.59; O18 -2.04 0.00 1.44; Ru(s) 1.17 1.36 -0.25; Ru(s) 1.17 -1.35 -0.25; Ru(s) -1.47 1.42 0.09; Ru(s) -1.47 -1.41 0.09; Ru(s) -3.69 0.01 -0.26"}, "run_times": ["a search for a fragment's poses with the learned potential PET-MAD (74 atoms): 674 s on 16 vCPUs (AMD EPYC).", "relaxations with a learned potential, and not DFT (74 atoms): 25 s on one shared H100.", "rev-vdW-DF2 relaxation of a slab, 6 runs (56 to 74 atoms): 27 to 621 s each on 16 vCPUs (AMD EPYC, Intel Xeon).", "rev-vdW-DF2 single point on a slab, with a search for lower electronic states, 4 runs (56 to 74 atoms): 19 to 386 s each on 16 vCPUs (AMD EPYC).", "r²SCAN+rVV10 single point on a slab, with a search for lower electronic states, 2 runs (56 to 74 atoms): 107 to 146 s each on 16 vCPUs (AMD EPYC).", "optB88-vdW single point on a slab, with a search for lower electronic states, 2 runs (56 to 74 atoms): 55 to 68 s each on 16 vCPUs (AMD EPYC, Intel Xeon).", "RPBE single point on a slab, with a search for lower electronic states, 2 runs (56 to 74 atoms): 29 to 58 s each on 16 vCPUs (AMD EPYC).", "rev-vdW-DF2 force constants of an adsorbate by finite differences in the DFT code, 3 runs (74 atoms): 455 to 693 s each on 16 vCPUs (AMD EPYC, Intel Xeon)."]}